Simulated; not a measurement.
{"formula": "BaPdAgAu", "space_group": "R3m", "property": "plasma frequency and Fermi velocity", "method": {"name": "r²SCAN", "program": "The DFT code and BoltzTraP2 26.3.1", "known_error": "In our tests on 28 metals, its plasma frequencies missed the measured ones by 13% in the median and were mostly too high, most of all in the magnets Fe and FeSn, at 1.7 and 2.6 times the measured."}, "notes": ["BoltzTraP2 interpolated the bands from 550 irreducible k-points. The sums over the Fermi surface are at 300 K, without spin–orbit coupling. The plasma frequency is Drude's, unscreened. All electrons are taken to have one mean free path λ, which isn't calculated. Correlations that make electrons heavier are left out."], "structure": {"cell": {"a": 4.709, "c": 16.111}, "sites": [["Ba", "3a", 0, 0, 0], ["Pd", "3a", 0, 0, 0.1912], ["Ag", "3a", 0, 0, 0.502], ["Au", "3a", 0, 0, 0.8025]], "relaxed_in": "r²SCAN", "starting_structure": "a calculated one from the Alexandria database"}, "values": {"plasma_frequency_eV": 4.64, "rms_fermi_velocity_1e5_m_per_s": 7.23, "resistivity_times_mean_free_path_1e-16_ohm_m2": 17.6, "lowest_plasma_frequency_eV": 2.86, "highest_plasma_frequency_eV": 5.31, "resistivity_times_mean_free_path_along_best_axis_1e-16_ohm_m2": 13.8, "resistivity_times_mean_free_path_along_worst_axis_1e-16_ohm_m2": 38.7}, "ground_state": {"method": "r²SCAN", "program": "dft", "energy_above_hull_meV_per_atom": 90, "magnetic_order": "none"}, "notes_on_the_results": {"notes": ["The plasma frequency is 5.31 eV in the ab plane and 2.86 along c, with a root mean square of 4.64. On their own k-mesh, these sums have 0.41 states per eV and atom at the Fermi level.", "The resistivity times λ is 13.8 × 10⁻¹⁶ Ω m² in the ab plane and 38.7 along c, with a harmonic mean of 17.6."]}, "run_times": {"this_property": ["r²SCAN single point with band energies, 4 runs (4 atoms, 500 k-points): from 16 s (bands at 80 k-points) to 32 s (bands at 320 k-points) on 4 vCPUs, summing to 94 s.", "r²SCAN single point with band energies (4 atoms, 500 k-points, bands at 550 k-points): 11 s on 16 vCPUs (Intel Xeon).", "BoltzTraP2, band interpolation and Boltzmann transport, 3 runs (4 atoms): from 6 s (2 bands, 80 irreducible k-points) to 10 s (3 bands, 550 irreducible k-points) on 4 vCPUs (AMD EPYC), summing to 24 s.", "Together these used 11 vCPU-minutes."]}}